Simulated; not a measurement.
{"formula": "YWN3", "space_group": "R3c", "property": "spontaneous polarisation and its reversal", "method": {"name": "r²SCAN, with a search for a non-polar structure from which the Berry phase could be followed, at 0 K", "program": "The DFT code, with our own scripts for that search", "known_error": "In our tests on eight crystals a second program repeated the reference's energy within about 4 meV per atom, but those references all had sound paths to their crystals, and lay less than 200 meV per atom above them."}, "notes": ["The reference was relaxed with its symmetry held, and is given with its own axes, origin and order of sites.", "References were sought only in the crystal's primitive cell. An antipolar order that needs a larger cell wasn't tried, and could lie far lower, even below the crystal.", "The values leave out spin–orbit coupling.", "The remaining notes are on the crystal's structure and ground state.", "The gap in r²SCAN is typically 20 to 30% too narrow, by our tests.", "With spin–orbit coupling a gap in r²SCAN is usually too narrow, so it needn't be nearer the real one than the gap without."], "caution": "Some of these results are doubtful; see the notes after them.", "values": {"spontaneous_polarisation_μC_per_cm2": null, "switching_barrier_upper_bound_meV_per_atom": null, "polar_well_depth_upper_bound_meV_per_atom": null, "ideal_switching_field_upper_bound_MV_per_cm": null, "reference_energy_above_the_crystal_meV_per_atom": 57.8, "reference_structure": {"space_group": "R-3c", "cell": {"a": 5.555, "c": 13.329}, "sites": [["Y", "6a", 0, 0, 0.25], ["W", "6b", 0, 0, 0], ["N", "18e", 0.419, 0, 0.25]]}}, "structure": {"cell": {"a": 5.544, "c": 13.78}, "sites": [["Y", "6a", 0, 0, 0], ["W", "6a", 0, 0, 0.2412], ["N", "18b", 0.0857, 0.3364, 0.3018]], "relaxed_in": "r²SCAN", "starting_structure": "a calculated one from the Materials Project"}, "ground_state": {"method": "r²SCAN", "program": "dft", "energy_above_hull_meV_per_atom": 46, "magnetic_order": "none"}, "notes_on_the_results": {"notes": ["No polarisation or barrier is given. The reference is a non-polar structure halfway to the reversed crystal, but it has no gap, or one under 0.15 eV, in r²SCAN (whose gaps are usually too narrow). Each atom is taken straight to a nearby place of its kind in the reversed copy, so routes on which a group turns far, and most on which layers slide, aren't tried.", "With no path to it, a reference this high says little of how firmly the crystal is polar, and no depth is given for the polar well.", "The remaining notes are on the crystal's structure and ground state.", "The crystal lies 46 meV per atom above another structure of this formula, one from our own calculations in space group Pnma."]}, "run_times": {"this_property": ["r²SCAN relaxation (10 atoms, 4×4×4 k-mesh, 6 steps): 9 s on 4 vCPUs (AMD EPYC).", "r²SCAN relaxation (10 atoms, 7×7×7 k-mesh, 4 steps): 8 s on 16 vCPUs (AMD EPYC).", "r²SCAN single point (10 atoms, 9×9×9 k-mesh): 10 s on 4 vCPUs (AMD EPYC).", "Together these used 3.4 vCPU-minutes."]}}